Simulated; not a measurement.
{"series": "Na adatoms on faces of Fe", "what_changes": "the face", "about": "These values are gathered from the members' own records, and the series may have further members that aren't given here. A pair of members is compared in the methods that have both. The methods disagree on it if two put it in opposite orders, each by more than any stated margin, and it's otherwise too close to tell if one is within that margin. Signs are counted likewise. A percentage is null where the mean size is within the margin. Agreement between methods doesn't show that they're right.", "quantities": [{"quantity": "barrier for hopping, in the easiest direction, in eV", "methods_and_checks": ["Plane-wave PAW in the DFT code. Sites and paths were searched on a learned potential that was corrected to each member's first method, and were converged in every semilocal one, while any hybrid's values are single points. A barrier for hopping is the highest saddle on the lowest route that was found from the adatom's lowest site to a copy of it, less that site's energy. On flat faces, mostly of metals, r²SCAN+rVV10's barriers have a median error of 26% against 87 measurements, which misses our mark of 20%."], "members": [{"member": "Fe(100)", "RPBE": 0.07, "r²SCAN+rVV10": 0.071}, {"member": "Fe(110)", "note": "Its own record lists a doubt.", "RPBE": 0.015, "r²SCAN+rVV10": 0.008}], "agreement": {"margin": 0.02, "r²SCAN+rVV10 against RPBE": {"on_each_member's_sign": {"agree": 1, "disagree": 0, "too_close_to_tell": 1}, "on_each_pair's_order": {"agree": 1, "disagree": 0}, "mean_difference": -0.003, "mean_absolute_difference_as_percent_of_the_mean_size": 9.4, "mean_absolute_difference_in_changes_between_members_as_percent_of_their_mean_size": 14.5}}}, {"quantity": "adsorption energy, in eV", "methods_and_checks": ["Plane-wave PAW in the DFT code. Sites and paths were searched on a learned potential that was corrected to each member's first method, and were converged in every semilocal one, while any hybrid's values are single points. An adsorption energy is from the clean slab and the free atom, and is negative where the atom binds. Against 26 measured adsorption energies of metal atoms, nearly all on metals, r²SCAN+rVV10's median error is 26% (0.53 eV; always guessing the measured median gives 15%), and it binds too strongly in 21. That misses our mark of 10%."], "members": [{"member": "Fe(100)", "RPBE": -1.425, "r²SCAN+rVV10": -1.621}, {"member": "Fe(110)", "note": "Its own record lists a doubt.", "RPBE": -2.043, "r²SCAN+rVV10": -2.468}], "agreement": {"margin": 0.02, "r²SCAN+rVV10 against RPBE": {"on_each_member's_sign": {"agree": 2, "disagree": 0}, "on_each_pair's_order": {"agree": 1, "disagree": 0}, "mean_difference": -0.31, "mean_absolute_difference_as_percent_of_the_mean_size": 17.9, "mean_absolute_difference_in_changes_between_members_as_percent_of_their_mean_size": 37.1}}}]}